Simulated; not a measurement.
{"formula": "NaB6C6N12H30I", "space_group": "R-3", "property": "orbital make-up of the electronic states", "method": {"name": "r²SCAN+rVV10, with Löwdin's projections of the states", "program": "our DFT code", "known_error": "In our tests on 61 crystals, our DFT code and VASP agreed within 0.05 eV on a centre and 1 point on a share nine times in ten, but another choice of orbitals often changes a share by 10 to 60% of itself, and typically moves a centre by 0.1 eV, or by 0.3 for an early metal's d and 0.7 for a metal's p."}, "notes": ["Our DFT code projects the states on free atoms' orbitals, made orthogonal by Löwdin's method, and our own script averages over energy, so counts and shares are approximate.", "A shell's centre is the mean energy of the middle 80% of its filled states, over all its element's atoms, and its marks are the means around their 10% and 90% points. Its count includes its share of the bonds, so a formally empty shell has one too.", "What a shell has below the lowest energy that is counted, as in the 2s bands of N, O and F, is left out, so its count can be short.", "Energies are from the valence-band top, and states are counted down to −12 eV. A shell may have gaps between its marks, so its centre is a mean and needn't be a level. Weight in a distant band can pull a mark far out, and the centre too.", "The shares of the highest filled and the lowest empty state are means over any states that are degenerate with them. Those within 0.3 eV can differ, since a flatter band nearby can outweigh that state.", "The rest of the states lies in shells that aren't named, such as most elements' outer s, or in no orbital, as between the atoms. Most metals' empty p shells aren't projected on, so their neighbours' counts and shares take in part of that weight.", "These states are calculated without spin–orbit coupling, which would split I 5p.", "The remaining notes are on the crystal's structure and ground state.", "In a crystal of molecules, the gap in r²SCAN+rVV10 was typically 35 to 45% narrower than by G₀W₀ in our tests.", "With spin–orbit coupling a gap in r²SCAN+rVV10 is usually too narrow, so it needn't be nearer the real one than the gap without."], "values": {"filled_shells": {"B 2p": {"electrons_per_atom": 2.3, "centre_eV": -3.28, "lower_mark_eV": -6.8, "upper_mark_eV": -1.5}, "C 2p": {"electrons_per_atom": 2.5, "centre_eV": -4.13, "lower_mark_eV": -9.2, "upper_mark_eV": -2.3}, "N 2p": {"electrons_per_atom": 3.9, "centre_eV": -5.15, "lower_mark_eV": -8.0, "upper_mark_eV": -2.2}, "H 1s": {"electrons_per_atom": 0.7, "centre_eV": -4.86, "lower_mark_eV": -8.4, "upper_mark_eV": -1.6}, "I 5p": {"electrons_per_atom": 5.6, "centre_eV": -0.21, "lower_mark_eV": -0.4, "upper_mark_eV": 0.0}}, "shares_within_0.3_eV_of_the_valence_band_top_percent": {"I 5p": 91, "N 2p": 3, "H 1s": 2, "B 2p": 2, "the rest": 2}, "shares_within_0.3_eV_of_the_conduction_band_bottom_percent": {"C 2p": 37, "N 2p": 29, "H 1s": 10, "B 2p": 10, "the rest": 14}, "shares_of_the_highest_filled_state_percent": {"I 5p": 93, "N 2p": 2, "B 2p": 2, "H 1s": 1, "the rest": 2}, "shares_of_the_lowest_empty_state_percent": {"C 2p": 37, "N 2p": 28, "B 2p": 10, "H 1s": 10, "I 5p": 1, "the rest": 14}}, "structure": {"cell": {"a": 10.873, "c": 16.322}, "sites": [["Na", "3a", 0, 0, 0], ["B", "18f", 0.0613, 0.2524, 0.2431], ["C", "18f", -0.002, 0.1963, 0.1555], ["N", "18f", 0.0097, 0.2993, 0.6024], ["N", "18f", 0.0436, 0.8486, 0.9094], ["H", "18f", -0.0054, 0.8438, 0.7081], ["H", "18f", 0.0076, 0.2686, 0.6617], ["H", "18f", 0.0136, 0.7514, 0.0679], ["H", "18f", 0.0411, 0.2414, 0.5675], ["H", "18f", 0.0348, 0.5565, 0.9055], ["I", "3b", 0, 0, 0.5]], "relaxed_in": "r²SCAN+rVV10", "starting_structure": "a measured one from the Crystallography Open Database"}, "ground_state": {"method": "r²SCAN+rVV10", "program": "our DFT code", "energy_above_hull_meV_per_atom": 295, "magnetic_order": "none"}, "notes_on_the_results": {"notes": ["The remaining notes are on the crystal's structure and ground state.", "Its volume ends 7% smaller than in the measured structure from which it began. The calculation leaves out thermal and zero-point expansion."]}, "run_times": {"this_property": ["Our DFT code, r²SCAN+rVV10 single point with density of states (56 atoms, 3×3×3 k-mesh, 7×7×7 k-mesh for the density of states): 45 s on 16 vCPUs (AMD EPYC)."]}}